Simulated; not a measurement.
{"title": "H₂O breaking the Si–O back bond of (*O)₂SiF(OH), on amorphous SiO₂ with 4.1 OH per nm², at site 2", "sort": "cleavage of a back bond", "process": "chemical etching, by neutral molecules or atoms in a vacuum, with no ions, light or solvent", "equation": "(*O)₂SiF(OH) + H₂O(g) → (*O)SiF(OH)₂ + *OH", "notation": "A star marks an atom that is bound to the rest of the solid, a dot a dangling bond, and (g) one molecule or atom in the gas.", "surface": "amorphous SiO₂ with 4.1 OH per nm². On the reacting Si atom, F took the place of OH. The values are those of this slab's site 2 alone, and a glass's other sites can differ widely, even with the same formula.", "molecules": ["H₂O, water"], "series": [{"series": "A molecule breaks one of a surface atom's bonds (the proton's relay: none; the surface: amorphous SiO₂ with 4.1 OH per nm²; the site: 2; the bond: to *O (a back bond); the atom's end groups: F(OH); the atom's bonds to the solid: 2)", "what_changes": "the etchant", "here": "H₂O"}, {"series": "A molecule breaks one of a surface atom's bonds (the etchant: H₂O; the proton's relay: none; the surface: amorphous SiO₂ with 4.1 OH per nm²; the site: 2; the bond: to *O (a back bond); the atom's bonds to the solid: 2)", "what_changes": "the atom's end groups", "here": "F(OH)"}, {"series": "A molecule breaks one of a surface atom's bonds (the etchant: H₂O; the proton's relay: none; the atom's end groups: F(OH); the atom's bonds to the solid: 2; the kind of bond: one to the solid)", "what_changes": "the surface and its site", "here": "amorphous SiO₂ with 4.1 OH per nm²; site 2; (*O)₂SiF(OH); bond to *O (a back bond)"}], "method": {"slab": "The slab was cut from a glass that the learned potential PET-MAD-S 1.6 quenched from the melt, and that r²SCAN+rVV10 relaxed to zero stress. Its lower part is held, and the cut bonds there are capped with H or OH. That potential chose which silanols to condense, and annealed the top, and r²SCAN+rVV10 then chose among several forms. For this record DFT relaxed all but the 34 held atoms of the slab's 100 (Si₂₉H₁₁O₅₉F), in a periodic cell of 12.05 by 12.04 Å at 91° (1.45 nm²) that is 25 Å high.", "dft": "Plane-wave PAW DFT, with a cutoff of 570 eV (around which the plane waves fade out), the Γ point alone, Gaussian smearing of 0.01 eV and a dipole correction. Each gas is one molecule in a box, at the same cutoff. Structures were converged on r²SCAN+rVV10's own forces, to 0.03 eV/Å unless a doubt says otherwise, by our optimiser, in which a learned potential only chooses the next point. Each energy is then a single point with a search for lower electronic states, magnetic ones included. The values in HSE06-D3(BJ), rev-vdW-DF2, RPBE and ωB97M-V are such single points on r²SCAN+rVV10's structures, and not those methods' own minima or saddles. RPBE has no dispersion term, so can put a state that dispersion binds, as it does a large adsorbed molecule, far too high.", "search": "Paths were searched with the potential PET-MAD (PET-MAD-S 1.6, learned from r²SCAN without spin), with D3(BJ) added. From 2 choices of reacting atoms it relaxed 179 poses with the bonds half made, tried to climb from 26 of them to saddles, and drove the bonds from 16 other starts, and found 40 paths, repeats included. 8 of the lowest paths were then tried in DFT. The record gives one that runs downhill from the gas if there is one, and otherwise the lowest, preferring those without side reactions. Each saddle has a negative curvature in DFT, and was followed down on both sides. A lower path, or another reaction altogether, may exist. Any barrier between the gas and the path's start wasn't searched for in DFT. Beside those counts, a second search from 40 new starts, with another learned potential, offered DFT two further paths. The lowest product was also sought by a second search, from new starts.", "clusters": "A value “on a cluster” is the slab's in ωB97M-V, plus the named method's less ωB97M-V's on H7FO4Si2, which is cut from each structure around the reacting atoms, with H on its 4 cut bonds. A gas is its own cluster. Those runs are the DFT code's, all-electron and scalar-relativistic, with the functionals in x2c-TZVPPall with added diffuse functions, and with no counterpoise correction. CCSD(T) is on restricted Hartree–Fock orbitals, with a frozen core and frozen natural orbitals, in x2c-TZVPPall, and MP2 adds the step to x2c-QZVPPall with diffuse functions, without extrapolating. Whatever the cluster leaves out, such as most of a molecule's binding by dispersion, stays the hybrid's. As a test of the cut, the change from r²SCAN+rVV10 to ωB97M-V in the barrier differs by 0.00 eV between cluster and slab, or 0% of that value. The lowest product has a cluster of its own, around its reacting atoms and any other changed bonds, which is cut from the surface before the step too. No test of that cut is given.", "zero_point_terms": "They are harmonic, from the vibrations of 10 atoms at and around the reacting bonds, with all the others held.", "warnings": "The optimiser's points go through the program's interface for dynamics, which can warn of a trajectory's energy whenever the search jumps to an unrelated structure. A real change of electronic state at a given structure shows against its single point, and is then listed as a doubt."}, "known_errors": ["Where 17 saddles from the same search were set against experiments, mostly for small molecules on silicon and metals, r²SCAN+rVV10's energy from the gas was off by 0.38 eV on average (70% of their mean size), and too low in 16. Against seven measured activation energies of eliminations from silanes, halodisilanes and germanes in the gas, r²SCAN+rVV10 with zero-point terms was off by 0.18 eV on average (8%), and missed our mark on the changes between like reactions (0.28 eV off, or about 100% of their mean size). On those molecules ωB97M-V (7%) and CCSD(T) (5%) met our marks. The highest step of one atom's removal didn't predict the measured activation energies of eight whole etches of Si and SiO₂, and missed our mark. Three of those, all by halogens or their atoms, had a stage for which no path to a stable product was found, and the other five were off by 0.8 eV on average (about 80%).", "In a random 44 steps with a whole barrier, a harder search from another seed moved that by a mean 0.04 eV (3%), and lowered no highest saddle by over 0.05 eV, but in two it found only a barrier 0.3 or 0.5 eV (5 or 48%) higher. Of eight with a partial or stray path, it lowered one by 1.05 eV (75% of those barriers' mean). Of 11 with no barrier, it gave a saddle in one. ", "Energies are electronic ones, extrapolated to no smearing, with no zero-point, thermal or entropy terms and no spin–orbit coupling. They hold for this slab and coverage, and the slab's size wasn't varied for this case."], "doubts": ["This is one patch of 1.5 nm² of one glass, whose sites differ from each other and from other patches'. It has strained small rings, and hollows about 5 Å deep."], "reacting_bonds": {"mechanism_searched": "The reacting Si atom gains OH, and the O atom from which it parts gains H.", "site_and_mechanism": "directly", "bonds_to_form": ["Si72–O101", "O70–H102"], "bonds_to_break": ["O101–H102", "Si72–O70"]}, "outcome": "Two saddles were found on the path.", "values": [{"quantity": "barrier", "definition": "The energy of saddle 1 less that of the path's start. It's the path's largest rise from a minimum to a later saddle.", "eV": {"r²SCAN+rVV10": 1.42, "CCSD(T) on a cluster": 1.57, "HSE06-D3(BJ)": 1.48, "rev-vdW-DF2": 1.41, "RPBE": 1.59, "ωB97M-V": 1.5}, "agreement": "The slab's 4 methods with dispersion span 0.09 eV, or 6% of r²SCAN+rVV10's value.", "zero_point_term_to_add_eV": {"r²SCAN+rVV10": -0.07}}, {"quantity": "saddle's energy from the gas", "definition": "The energy of saddle 1 less that of the reactants apart. It's negative where the saddle lies below the gas's level.", "eV": {"r²SCAN+rVV10": 0.6, "CCSD(T) on a cluster": 0.83, "HSE06-D3(BJ)": 0.76, "rev-vdW-DF2": 0.69, "RPBE": 1.3, "ωB97M-V": 0.73}, "agreement": "The slab's 4 methods with dispersion agree on the sign, and span 0.16 eV, or 27% of r²SCAN+rVV10's value. RPBE, without dispersion, has the same sign as r²SCAN+rVV10.", "zero_point_term_to_add_eV": {"r²SCAN+rVV10": 0.02}}, {"quantity": "reverse barrier", "definition": "The energy of saddle 1 less that of the path's end. It's the largest such rise on the way back from the path's end.", "eV": {"r²SCAN+rVV10": 0.76, "CCSD(T) on a cluster": 0.91, "HSE06-D3(BJ)": 0.81, "rev-vdW-DF2": 0.75, "RPBE": 0.94, "ωB97M-V": 0.86}, "agreement": "The slab's 4 methods with dispersion span 0.11 eV, or 14% of r²SCAN+rVV10's value.", "zero_point_term_to_add_eV": {"r²SCAN+rVV10": -0.04}}, {"quantity": "adsorption energy", "definition": "The energy of the path's start less that of the reactants apart. It's negative where the gas binds, before it reacts. Only places near the reacting sites were searched.", "eV": {"CCSD(T) on a cluster": -0.75, "HSE06-D3(BJ)": -0.72, "rev-vdW-DF2": -0.73, "RPBE": -0.29, "ωB97M-V": -0.77}, "zero_point_term_to_add_eV": {"r²SCAN+rVV10": 0.09}}, {"quantity": "reaction energy", "definition": "The energy of the path's end less that of the reactants apart. It's negative where the step releases energy. The product is the minimum in which this path ends, and may not be the lowest.", "eV": {"r²SCAN+rVV10": -0.16, "CCSD(T) on a cluster": -0.08, "HSE06-D3(BJ)": -0.05, "rev-vdW-DF2": -0.06, "RPBE": 0.37, "ωB97M-V": -0.14}, "agreement": "The slab's 4 methods with dispersion agree on the sign, and span 0.11 eV, or 69% of r²SCAN+rVV10's value. RPBE, without dispersion, has the opposite sign to r²SCAN+rVV10.", "zero_point_term_to_add_eV": {"r²SCAN+rVV10": 0.06}}, {"quantity": "reaction energy to the lowest product found", "definition": "The same equation's energy, to the lowest product of a separate search over sites and conformers, which a learned potential proposed and DFT relaxed. No path to that product was calculated. This case's series take this value. Its route or site: directly. In it O60 is bonded to H102 and Si46; Si72 is bonded to F100, O94, O101 and O70; O101 is bonded to H103 and Si72; H102 is bonded to O60.", "eV": {"r²SCAN+rVV10": -0.52, "CCSD(T) on a cluster": -0.45, "HSE06-D3(BJ)": -0.47, "rev-vdW-DF2": -0.54, "RPBE": -0.37, "ωB97M-V": -0.47}, "agreement": "The slab's 4 methods with dispersion agree on the sign, and span 0.07 eV, or 13% of r²SCAN+rVV10's value. RPBE, without dispersion, has the same sign as r²SCAN+rVV10."}], "rate_constants": {"about": "log₁₀ of rates in s⁻¹ over one saddle at one site, by harmonic transition-state theory. Each takes its method's energies, and r²SCAN+rVV10's quantum vibrations of the atoms that the zero-point terms cover, with those under 50 cm⁻¹ raised to that. The spread is that of the methods with dispersion. It isn't the whole error, since tunnelling, other paths, anharmonic motion and the other atoms' entropy are left out. None is given where a barrier is too low for the theory, or from a molecule that the method binds by under 3kT. They haven't been checked against measurements, and aren't rates of growth or etching.", "tables": [{"of": "From the gas over saddle 1. It's for a free site and an ideal gas at 1 Torr, and holds while adsorbed molecules mostly desorb again. None is given where they would mostly fill the site.", "rates": [{"celsius": 250, "log10_per_second": {"r²SCAN+rVV10": -4.0, "CCSD(T) on a cluster": -6.2, "HSE06-D3(BJ)": -5.5, "rev-vdW-DF2": -4.8, "RPBE": -10.8, "ωB97M-V": -5.2}, "spread_in_decades": 2.2}, {"celsius": 600, "log10_per_second": {"r²SCAN+rVV10": -1.6, "CCSD(T) on a cluster": -2.9, "HSE06-D3(BJ)": -2.5, "rev-vdW-DF2": -2.1, "RPBE": -5.6, "ωB97M-V": -2.3}, "spread_in_decades": 1.3}]}, {"of": "From the path's start over saddle 1. The molecule can desorb instead, so this doesn't rank gases by how readily they react.", "rates": [{"celsius": 25, "log10_per_second": {"r²SCAN+rVV10": -10.8, "CCSD(T) on a cluster": -13.4, "HSE06-D3(BJ)": -11.7, "rev-vdW-DF2": -10.6, "RPBE": -13.7, "ωB97M-V": -12.1}, "spread_in_decades": 2.8}, {"celsius": 250, "log10_per_second": {"r²SCAN+rVV10": -1.1, "CCSD(T) on a cluster": -2.6, "HSE06-D3(BJ)": -1.6, "rev-vdW-DF2": -1.0, "RPBE": -2.7, "ωB97M-V": -1.8}, "spread_in_decades": 1.6}, {"celsius": 600, "log10_per_second": {"r²SCAN+rVV10": 4.1, "CCSD(T) on a cluster": 3.2, "HSE06-D3(BJ)": 3.8, "rev-vdW-DF2": 4.2, "RPBE": null, "ωB97M-V": 3.7}, "spread_in_decades": 1.0}]}, {"of": "Backwards from the path's end over saddle 1.", "rates": [{"celsius": 25, "log10_per_second": {"r²SCAN+rVV10": -0.3, "CCSD(T) on a cluster": -2.8, "HSE06-D3(BJ)": -1.0, "rev-vdW-DF2": -0.1, "RPBE": -3.2, "ωB97M-V": -2.0}, "spread_in_decades": 2.7}, {"celsius": 250, "log10_per_second": {"r²SCAN+rVV10": 4.8, "CCSD(T) on a cluster": 3.4, "HSE06-D3(BJ)": 4.4, "rev-vdW-DF2": 4.9, "RPBE": 3.2, "ωB97M-V": 3.8}, "spread_in_decades": 1.5}, {"celsius": 600, "log10_per_second": {"r²SCAN+rVV10": 7.5, "CCSD(T) on a cluster": 6.6, "HSE06-D3(BJ)": 7.3, "rev-vdW-DF2": 7.6, "RPBE": 6.5, "ωB97M-V": 6.9}, "spread_in_decades": 1.0}]}]}, "notes": ["The path was built on another form of the surface, to which the potential relaxed it. In DFT that lies 0.04 eV below the prepared one, whose place it takes as the reference."], "states": {"about": "All of these are r²SCAN+rVV10's, unless a key names another method. An atom's number is its place in the cell, and a bonded neighbour is any atom within about 1.3 times the sum of the covalent radii, which at a saddle can be a mere contact. Energies count from the surface before the step, with any arriving gas far away. An imaginary wavenumber is from DFT's curvature along a direction that the optimiser's model gave, so its size is a lower limit. Stiff vibrations are the harmonic ones above 1300 cm⁻¹, of the atoms around the reacting bonds alone. A slab's gap and edges are those of the whole thin slab at its k-points, surface states and underside included, so they aren't the material's own. Where a molecule has no bound empty level, its LUMO is a state of its box. The dipole is the whole cell's, and is positive where its positive end is on top.", "in_order": [{"state": "the surface before the step", "is": "a minimum", "lengths_Å": {"Si72–O70": 1.61}, "stiff_vibrations_per_cm": [3567], "bonded_neighbours_Å": {"O70": "Si79 1.61, Si72 1.61", "Si72": "F100 1.59, O94 1.59, O70 1.61, O60 1.63"}, "bader_charges_e": {"O70": -1.68, "Si72": 3.36}, "gap_eV": {"r²SCAN+rVV10": 6.39, "HSE06-D3(BJ)": 7.5}, "band_edges_from_the_vacuum_eV": {"r²SCAN+rVV10": {"highest_filled": -8.2, "lowest_empty": -1.81}, "HSE06-D3(BJ)": {"highest_filled": -9.12, "lowest_empty": -1.62}}, "dipole_e_Å": -0.41, "angles_deg": {"Si72–O70–Si79": 141}}, {"state": "the arriving gas", "is": "a molecule of H₂O", "lengths_Å": {"O101–H102": 0.96}, "stiff_vibrations_per_cm": [1643, 3811, 3912], "bonded_neighbours_Å": {"O101": "H102 0.96, H103 0.96", "H102": "O101 0.96"}, "bader_charges_e": {"O101": -1.14, "H102": 0.57}, "homo_lumo_gap_eV": {"r²SCAN+rVV10": 7.22, "HSE06-D3(BJ)": 7.97}}, {"state": "the path's start", "is": "a minimum", "lengths_Å": {"Si72–O101": 3.57, "O70–H102": 4.77, "O101–H102": 0.96, "Si72–O70": 1.62}, "stiff_vibrations_per_cm": [1664, 3183, 3591, 3856], "bonded_neighbours_Å": {"O70": "Si72 1.62, Si79 1.62", "Si72": "F100 1.59, O94 1.60, O60 1.61, O70 1.62", "O101": "H102 0.96, H103 0.97", "H102": "O101 0.96"}, "bader_charges_e": {"O70": -1.68, "Si72": 3.36, "O101": -1.2, "H102": 0.59, "sum over the atoms from the gas": 0.02}, "gap_eV": {"r²SCAN+rVV10": 6.39, "HSE06-D3(BJ)": 7.51}, "dipole_e_Å": -0.39}, {"state": "saddle 1", "is": "a saddle", "energy_eV": 0.6, "lengths_Å": {"Si72–O101": 1.79, "O70–H102": 1.08, "O101–H102": 1.38, "Si72–O70": 1.79}, "angles_deg": {"H102–O101–Si72": 78, "O70–Si72–O101": 74, "O101–H102–O70": 121, "Si72–O70–H102": 86}, "imaginary_wavenumber_per_cm": 711, "stiff_vibrations_per_cm": [2277, 3752, 3862], "bonded_neighbours_Å": {"O70": "H102 1.08, Si79 1.65, Si72 1.79", "Si72": "O60 1.63, O94 1.65, O70 1.79, O101 1.79, F100 1.65", "O101": "H103 0.96, Si72 1.79", "H102": "O70 1.08"}, "bader_charges_e": {"O70": -1.58, "Si72": 3.36, "O101": -1.41, "H102": 0.67, "sum over the atoms from the gas": -0.1}, "gap_eV": {"r²SCAN+rVV10": 6.19, "HSE06-D3(BJ)": 7.31}, "dipole_e_Å": -0.44}, {"state": "intermediate 1", "is": "a minimum", "energy_eV": 0.48, "lengths_Å": {"Si72–O101": 1.7, "O70–H102": 0.97, "O101–H102": 1.9, "Si72–O70": 1.86}}, {"state": "saddle 2", "is": "a saddle", "energy_eV": 0.5, "lengths_Å": {"Si72–O101": 1.68, "O70–H102": 0.97, "O101–H102": 2.07, "Si72–O70": 1.88}, "angles_deg": {"H102–O101–Si72": 77, "O70–Si72–O101": 82, "O101–H102–O70": 93, "Si72–O70–H102": 108}, "imaginary_wavenumber_per_cm": 66, "stiff_vibrations_per_cm": [3711, 3799, 3845], "bonded_neighbours_Å": {"O70": "H102 0.97, Si79 1.68, Si72 1.88", "Si72": "O60 1.64, O94 1.66, O101 1.68, O70 1.88, F100 1.67", "O101": "H103 0.96, Si72 1.68", "H102": "O70 0.97"}, "bader_charges_e": {"O70": -1.51, "Si72": 3.36, "O101": -1.46, "H102": 0.66, "sum over the atoms from the gas": -0.17}, "gap_eV": {"r²SCAN+rVV10": 5.96, "HSE06-D3(BJ)": 7.11}, "dipole_e_Å": -0.46}, {"state": "the path's end", "is": "a minimum", "energy_eV": -0.16, "lengths_Å": {"Si72–O101": 1.61, "O70–H102": 0.96, "O101–H102": 2.07, "Si72–O70": 3.02}, "stiff_vibrations_per_cm": [3629, 3758, 3876], "bonded_neighbours_Å": {"O70": "H102 0.96, Si79 1.62", "Si72": "F100 1.59, O101 1.61, O94 1.62, O60 1.62", "O101": "H103 0.97, Si72 1.61", "H102": "O70 0.96"}, "bader_charges_e": {"O70": -1.46, "Si72": 3.35, "O101": -1.49, "H102": 0.63, "sum over the atoms from the gas": -0.2}, "gap_eV": {"r²SCAN+rVV10": 6.36, "HSE06-D3(BJ)": 7.48}, "dipole_e_Å": -0.54}]}, "structures": {"about": "Positions in Å of the reacting groups and the atoms that hold them, with the vacuum along +z. The minima and saddles are r²SCAN+rVV10's. The slab is periodic in its plane, so two bonded atoms may be printed a cell apart.", "the path's start": "O60 7.99 5.92 13.01; O70 9.69 6.75 14.88; Si72 8.54 5.67 14.50; Si79 11.29 6.48 14.87; O94 7.37 5.59 15.60; F100 9.28 4.26 14.53; O101 5.90 7.80 15.61; H102 5.35 8.04 16.36; H103 6.36 8.62 15.36", "saddle 1": "O60 7.94 5.94 13.06; O70 9.84 6.81 15.07; Si72 8.31 5.97 14.65; Si79 11.43 6.40 14.97; O94 7.25 5.35 15.75; F100 9.20 4.58 14.63; O101 7.86 7.66 15.04; H102 9.23 7.71 15.14; H103 7.27 8.27 14.58", "saddle 2": "O60 7.91 5.97 13.09; O70 9.82 6.96 15.02; Si72 8.21 6.06 14.70; Si79 11.41 6.42 14.97; O94 7.26 5.24 15.79; F100 9.27 4.76 14.68; O101 7.56 7.54 15.16; H102 9.61 7.87 15.29; H103 7.19 8.20 14.56", "the path's end": "O60 7.75 5.96 13.10; O70 9.79 7.58 14.55; Si72 7.21 6.01 14.63; Si79 11.15 6.74 14.84; O94 5.84 5.17 14.82; F100 8.28 5.19 15.48; O101 7.15 7.45 15.35; H102 9.19 7.76 15.28; H103 6.95 8.31 14.95"}, "run_times": ["r²SCAN+rVV10 relaxation, with the learned potential PET-MAD choosing the steps, 11 runs (100 to 103 atoms): 31 to 161 s each on 16 vCPUs (AMD EPYC, Intel Xeon).", "r²SCAN+rVV10 single point, with a search for lower electronic states, 16 runs (100 to 103 atoms): 39 to 271 s each on 16 vCPUs (AMD EPYC, Intel Xeon).", "search for the lowest product with the learned potential PET-MAD and D3(BJ) (103 atoms): 462 s on 16 vCPUs (Intel Xeon).", "search for the step's paths with the learned potential PET-MAD and D3(BJ) (103 atoms): 2,462 s on 16 vCPUs (Intel Xeon).", "starts for a second search with the learned potential PET-MAD and D3(BJ) (103 atoms): 694 s on 8 vCPUs (AMD EPYC).", "searches for saddles and their ends with a learned potential, and not DFT (103 atoms): 54 s on one shared H100.", "single points on a second search's paths with the learned potential PET-MAD and D3(BJ) (103 atoms): 254 s on 4 vCPUs (AMD EPYC).", "r²SCAN+rVV10 relaxation of a molecule in the DFT code, with the learned potential PET-MAD choosing the steps (3 atoms): 12 s on 8 vCPUs (AMD EPYC).", "r²SCAN+rVV10 single point of a molecule in the DFT code, with a search for lower electronic states (3 atoms): 12 s on 8 vCPUs (AMD EPYC).", "r²SCAN+rVV10 search for saddles and their ends in the DFT code, with the learned potential PET-MAD choosing the steps (103 atoms): 1,592 s on 16 vCPUs (Intel Xeon).", "first guesses at the step's saddles with the learned potential PET-MAD and D3(BJ) (103 atoms): 419 s on 16 vCPUs (Intel Xeon).", "relaxations with a learned potential, and not DFT (103 atoms): 65 s on one shared H100.", "checks of the proposed structures with the learned potential PET-MAD and D3(BJ) (103 atoms): 101 s on 8 vCPUs (AMD EPYC).", "rev-vdW-DF2 single point, with a search for lower electronic states, 2 runs (100 to 103 atoms): 29 to 38 s each on 16 vCPUs (AMD EPYC, Intel Xeon).", "RPBE single point, with a search for lower electronic states, 2 runs (100 to 103 atoms): 19 to 32 s each on 16 vCPUs (AMD EPYC).", "HSE06-D3(BJ) single point, with a search for lower electronic states, 2 runs (100 to 103 atoms): 11 to 15 s each on one H200.", "ωB97M-V single point, with a search for lower electronic states, 2 runs (100 to 103 atoms): 21 to 22 s each on one H200.", "rev-vdW-DF2 single point of a molecule in the DFT code, with a search for lower electronic states (3 atoms): 13 s on 8 vCPUs (AMD EPYC).", "RPBE single point of a molecule in the DFT code, with a search for lower electronic states (3 atoms): 6 s on 8 vCPUs (AMD EPYC).", "HSE06-D3(BJ) single point of a molecule in the DFT code, with a search for lower electronic states (3 atoms): 12 s on 8 vCPUs (AMD EPYC).", "ωB97M-V single point of a molecule in the DFT code, with a search for lower electronic states (3 atoms): 32 s on 8 vCPUs (AMD EPYC).", "rev-vdW-DF2 single points on 4 structures in the DFT code, with a search for lower electronic states (103 atoms): 175 s on 16 vCPUs (AMD EPYC).", "RPBE single points on 4 structures in the DFT code, with a search for lower electronic states (103 atoms): 183 s on 16 vCPUs (Intel Xeon).", "HSE06-D3(BJ) single points on 4 structures in the DFT code, with a search for lower electronic states (103 atoms): 47 s on one H200.", "ωB97M-V single points on 4 structures in the DFT code, with a search for lower electronic states (103 atoms): 82 s on one H200.", "r²SCAN+rVV10 force constants by finite differences in the DFT code, 5 runs (100 to 103 atoms): 370 to 782 s each on 16 vCPUs (AMD EPYC, Intel Xeon).", "r²SCAN+rVV10 force constants by finite differences in the DFT code (3 atoms): 34 s on 8 vCPUs (AMD EPYC).", "single points of a molecule or a capped cluster in HSE06-D3(BJ), ωB97M-V, r²SCAN+rVV10, in a triple-zeta basis, in the DFT code, 8 runs (3 to 14 atoms): 4 to 21 s each on 8 vCPUs (AMD EPYC, AMD EPYC 9755, Intel Xeon).", "CCSD(T) of a molecule or a capped cluster in a triple-zeta basis, with MP2 in a quadruple-zeta one, in the DFT code, 7 runs (11 to 14 atoms): 31 to 61 s each on 16 vCPUs (AMD EPYC, AMD EPYC 9755, Intel Xeon).", "CCSD(T) of a molecule or a capped cluster in a triple-zeta basis, with MP2 in a quadruple-zeta one, in the DFT code (3 atoms): 4 s on 8 vCPUs (AMD EPYC)."]}